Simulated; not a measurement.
{"title": "On amorphous HfF₄, TiCl₄ hands one Cl to one Hf atom, and leaves with one of the surface's halogen atoms", "sort": "barrier of a ligand exchange", "process": "A model of a step in thermal atomic layer etching. Materials and reagents are varied systematically, so this pair needn't be a known or workable etch.", "equation": "F* + TiCl₄ → Cl* + TiFCl₃", "notation": "A star marks what is bound to the surface. Each gas is the one written molecule, though some would condense or form dimers, as those of Al and Ga do strongly.", "surface": "amorphous HfF₄. The reacting atom is one of the top Hf atoms, chosen for its low coordination. It starts with 6 F as neighbours, of which 2 F are terminal. Only paths that hand the ligand to that atom were searched.", "series": [{"series": "On fluorides and fluorinated surfaces, TiCl₄ hands one Cl to a metal atom, and leaves with one of the surface's halogen atoms", "what_changes": "the surface", "here": "amorphous HfF₄"}, {"series": "On surfaces of HfF₄, TiCl₄ hands one Cl to a metal atom, and leaves with one of the surface's halogen atoms", "what_changes": "the face or the site", "here": "amorphous HfF₄"}, {"series": "On amorphous HfF₄, a reagent hands one Cl to one Hf atom, and leaves with one of the surface's halogen atoms", "what_changes": "the reagent", "here": "TiCl₄"}, {"series": "On amorphous HfF₄, MCl₄ hands one Cl to one Hf atom, and leaves with one of the surface's halogen atoms", "what_changes": "the central atom M", "here": "Ti"}], "method": {"slab": "The slab is the lowest of 16 melts that were quenched within about 25 ps by the learned potential PET-MAD with D3(BJ). Both its sides were relaxed in r²SCAN+rVV10 before its lowest atoms were held. For this record DFT relaxed all but the 41 held atoms of the slab's 105 (Hf₂₁F₈₄), in a periodic cell of 11.80 by 11.80 Å at 90° (1.39 nm²) that is 27.5 Å high.", "dft": "Plane-wave PAW DFT, with a cutoff of 570 eV (around which the plane waves fade out), the Γ point alone, Gaussian smearing of 0.02 eV and a dipole correction. Each gas is one molecule in a box, at the same cutoff. Structures were converged on r²SCAN+rVV10's own forces, to 0.03 eV/Å unless a doubt says otherwise, by our optimiser, in which a learned potential only chooses the next point. Each energy is then a single point with a search for lower electronic states, magnetic ones included. The values in HSE06-D3(BJ), rev-vdW-DF2, RPBE and ωB97M-V are such single points on r²SCAN+rVV10's structures, and not those methods' own minima or saddles. RPBE has no dispersion term, so can put a state that dispersion binds, as it does a large adsorbed molecule, far too high.", "search": "Paths were searched with the potential PET-MAD (PET-MAD-S 1.6, learned from r²SCAN without spin), with D3(BJ) added. From 56 choices of reacting atoms it relaxed 221 poses with the bonds half made, tried to climb from 38 of them to saddles, and drove the bonds from 20 other starts, and found 18 paths, repeats included. The choices were of these sorts: Ti goes to a terminal F of the same Hf atom; Ti goes to a bridging F of the same Hf atom; Ti goes to a bridging F that isn't bonded to that Hf atom; Ti goes to a terminal F that isn't bonded to that Hf atom. 2 of the lowest paths were then tried in DFT. The record gives one that runs downhill from the gas if there is one, and otherwise the lowest, preferring those without side reactions. Each saddle has a negative curvature in DFT, and was followed down on both sides. A lower path, or another reaction altogether, may exist. Any barrier between the gas and the path's start wasn't searched for in DFT. Where a path's products lie above its saddle, it was ranked mostly by their energy in the potential. The potential also searched for deeper bound states, from about 30 starts in which the ligand had already passed.", "zero_point_terms": "They are harmonic, from the vibrations of 12 atoms at and around the reacting bonds, with all the others held.", "warnings": "The optimiser's points go through the program's interface for dynamics, which can warn of a trajectory's energy whenever the search jumps to an unrelated structure. A real change of electronic state at a given structure shows against its single point, and is then listed as a doubt."}, "known_errors": ["This sort missed our check against the temperatures at which chlorosilanes begin to exchange Cl for F on fluoride powders, which tests only an order. Over 14 cases, the path's highest point over the free reagent in r²SCAN+rVV10 put 16 of 22 like pairs (73%) in the measured order, where the mark was 75% and chance gives 50%. No other reagent or sort of surface was tested. Si(CH₃)₄, which doesn't react, lay above SiCl₄ on 5 of the 5 fluorides that have both values, where the mark was 5 of 6. No single step's measured barrier was found.", "A search with twice the effort and another seed led DFT to a highest saddle or a product over 0.1 eV lower in 8 of 28 repeated cases (by up to 1.19 eV), and to another sort of outcome in 3. On bare oxides alone, it found a lower one in 4 of 7. A finer k-mesh changed 14 cases' energies by 0.003 eV on average (0.4% of their mean size), and by at most 0.01.", "Molecules and crystals passed our check of the changes between like cases, against measured or tabulated enthalpies, which include the vibrations that these energies lack. r²SCAN+rVV10's mean errors, with their shares of the enthalpies' mean size, were 0.17 eV (5%) for 19 sublimations of halides, 0.10 eV (9%) for 13 gaseous dimers and adducts, 0.31 eV (33%) for 9 gas reactions that each exchange two to four F for Cl (half of it from InF₃ alone) and 0.33 eV (35%) for 4 reactions that form gaseous acetylacetonates. In the first two groups its values mostly lie above the enthalpies. On r²SCAN+rVV10's structures the four shares were 4, 8, 50 and 52% in HSE06-D3(BJ); 11, 10, 39 and 46% in rev-vdW-DF2; 43, 42, 41 and 53% in RPBE; 4, 5, 35 and 24% in ωB97M-V.", "Energies are electronic ones, extrapolated to no smearing, with no zero-point, thermal or entropy terms and no spin–orbit coupling. They hold for this slab and coverage, and the slab's size wasn't varied for this case."], "doubts": ["An amorphous surface has many unlike sites, and this is one site of one small model."], "reacting_bonds": {"site_and_mechanism": "Ti goes to a terminal F of the same Hf atom", "bonds_to_form": ["Cl108–Hf101", "Ti106–F58"], "bonds_to_break": ["Ti106–Cl108"], "bonds_free_to_break_or_stay": ["F58–Hf101"]}, "outcome": "One saddle was found on the path. This path's largest rise is from the adsorbed complex to the products apart. Off this path, a larger rise is the leaving molecule's desorption (with any later settling of the surface), after the exchange, from the most strongly bound state that a separate search found.", "values": [{"quantity": "barrier", "definition": "The energy of the saddle less that of the adsorbed complex. The path itself starts 0.14 eV above the latter, and no barrier between those two was calculated.", "eV": {"r²SCAN+rVV10": 0.16, "HSE06-D3(BJ)": 0.11, "rev-vdW-DF2": 0.08, "RPBE": -0.16, "ωB97M-V": 0.1}, "agreement": "The slab's 4 methods with dispersion span 0.08 eV, or 50% of r²SCAN+rVV10's value. RPBE, without dispersion, has the opposite sign to r²SCAN+rVV10.", "zero_point_term_to_add_eV": {"r²SCAN+rVV10": 0.0}}, {"quantity": "saddle's energy from the gas", "definition": "The energy of the saddle less that of the reactants apart. It's negative where the saddle lies below the gas's level.", "eV": {"r²SCAN+rVV10": -0.76, "HSE06-D3(BJ)": -0.77, "rev-vdW-DF2": -0.5, "RPBE": 0.38, "ωB97M-V": -0.78}, "agreement": "The slab's 4 methods with dispersion agree on the sign, and span 0.28 eV, or 37% of r²SCAN+rVV10's value. RPBE, without dispersion, has the opposite sign to r²SCAN+rVV10.", "zero_point_term_to_add_eV": {"r²SCAN+rVV10": 0.03}}, {"quantity": "reverse barrier", "definition": "The energy of the saddle less that of the path's end.", "eV": {"r²SCAN+rVV10": 0.05, "HSE06-D3(BJ)": 0.06, "rev-vdW-DF2": 0.02, "RPBE": -0.07, "ωB97M-V": 0.07}, "agreement": "The slab's 4 methods with dispersion span 0.05 eV. RPBE, without dispersion, has the opposite sign to r²SCAN+rVV10.", "zero_point_term_to_add_eV": {"r²SCAN+rVV10": 0.0}}, {"quantity": "largest rise", "definition": "Each method's own largest rise from one state to a later one, between the reactants and the products, among the path's states that it calculated. In r²SCAN+rVV10 it's from the adsorbed complex to the products apart.", "eV": {"r²SCAN+rVV10": 0.89, "HSE06-D3(BJ)": 0.83, "rev-vdW-DF2": 0.59, "RPBE": 0.54, "ωB97M-V": 0.82}, "agreement": "The slab's 4 methods with dispersion span 0.30 eV, or 34% of r²SCAN+rVV10's value.", "zero_point_term_to_add_eV": {"r²SCAN+rVV10": -0.03}}, {"quantity": "adsorption energy", "definition": "The energy of the adsorbed complex less that of the reactants apart. It's negative where the gas binds. That state is a chemically bound adduct, with Ti106–F58 formed. Only places near the reacting sites were searched.", "eV": {"r²SCAN+rVV10": -0.92, "HSE06-D3(BJ)": -0.87, "rev-vdW-DF2": -0.58, "RPBE": 0.54, "ωB97M-V": -0.89}, "agreement": "The slab's 4 methods with dispersion agree on the sign, and span 0.34 eV, or 37% of r²SCAN+rVV10's value. RPBE, without dispersion, has the opposite sign to r²SCAN+rVV10.", "zero_point_term_to_add_eV": {"r²SCAN+rVV10": 0.04}}, {"quantity": "reaction energy", "definition": "The energy of the products apart less that of the reactants apart. It's negative where the step releases energy. The surface after was relaxed from this path's end, and may not be in its lowest form.", "eV": {"r²SCAN+rVV10": -0.03, "HSE06-D3(BJ)": -0.04, "rev-vdW-DF2": 0.01, "RPBE": 0.08, "ωB97M-V": -0.07}, "agreement": "The slab's 4 methods with dispersion lie on both sides of zero, and span 0.08 eV.", "zero_point_term_to_add_eV": {"r²SCAN+rVV10": 0.0}}, {"quantity": "reaction energy before anything leaves", "definition": "The energy of the path's end less that of the reactants apart.", "eV": {"r²SCAN+rVV10": -0.82, "HSE06-D3(BJ)": -0.83, "rev-vdW-DF2": -0.51, "RPBE": 0.45, "ωB97M-V": -0.86}, "agreement": "The slab's 4 methods with dispersion agree on the sign, and span 0.35 eV, or 43% of r²SCAN+rVV10's value. RPBE, without dispersion, has the opposite sign to r²SCAN+rVV10.", "zero_point_term_to_add_eV": {"r²SCAN+rVV10": 0.03}}, {"quantity": "desorption energy of what leaves", "definition": "The energy of the products apart less that of the path's end. It includes the surface's relaxation afterwards, and no barrier to it was searched for.", "eV": {"r²SCAN+rVV10": 0.79, "HSE06-D3(BJ)": 0.79, "rev-vdW-DF2": 0.52, "RPBE": -0.36, "ωB97M-V": 0.79}, "agreement": "The slab's 4 methods with dispersion agree on the sign, and span 0.27 eV, or 34% of r²SCAN+rVV10's value. RPBE, without dispersion, has the opposite sign to r²SCAN+rVV10.", "zero_point_term_to_add_eV": {"r²SCAN+rVV10": -0.03}}, {"quantity": "energy of the deepest bound state that a separate search found", "definition": "From the reactants apart. The potential proposed it, and DFT relaxed it. The way into it wasn't calculated. In it the exchange is done, and the molecule that is to leave is still adsorbed. It has the bonds F36–Ti106 2.15, F58–Hf101 2.16, F58–Ti106 1.90, Hf101–Cl108 2.37, Ti106–Cl107 2.21, Ti106–Cl109 2.17 and Ti106–Cl110 2.17 Å.", "eV": {"r²SCAN+rVV10": -1.1, "HSE06-D3(BJ)": -0.98, "rev-vdW-DF2": -0.65, "RPBE": 0.76, "ωB97M-V": -1.13}, "agreement": "The slab's 4 methods with dispersion agree on the sign, and span 0.48 eV, or 44% of r²SCAN+rVV10's value. RPBE, without dispersion, has the opposite sign to r²SCAN+rVV10."}, {"quantity": "rise from that state", "definition": "The energy of the leaving gas and the surface after the step, less that state's. It is the leaving molecule's desorption (with any later settling of the surface), after the exchange, from the most strongly bound state that a separate search found. It matters only if the molecule reaches that state. The other values count from the path's own states.", "eV": {"r²SCAN+rVV10": 1.07, "HSE06-D3(BJ)": 0.93, "rev-vdW-DF2": 0.65, "RPBE": -0.68, "ωB97M-V": 1.07}, "agreement": "The slab's 4 methods with dispersion span 0.42 eV, or 39% of r²SCAN+rVV10's value. RPBE, without dispersion, has the opposite sign to r²SCAN+rVV10."}], "rate_constants": {"about": "log₁₀ of rates in s⁻¹ over one saddle at one site, by harmonic transition-state theory. Each takes its method's energies, and r²SCAN+rVV10's quantum vibrations of the atoms that the zero-point terms cover, with those under 50 cm⁻¹ raised to that. The spread is that of the methods with dispersion. It isn't the whole error, since tunnelling, other paths, anharmonic motion and the other atoms' entropy are left out. None is given where a barrier is too low for the theory, or from a molecule that the method binds by under 3kT. They haven't been checked against measurements, and aren't rates of growth or etching.", "tables": [{"of": "From the gas over the saddle. It's for a free site and an ideal gas at 1 Torr, and holds while adsorbed molecules mostly desorb again. None is given where they would mostly fill the site. The products lie above this saddle, so the whole step can be far slower.", "rates": [{"celsius": 250, "log10_per_second": {"r²SCAN+rVV10": null, "HSE06-D3(BJ)": null, "rev-vdW-DF2": 3.8, "RPBE": -4.6, "ωB97M-V": null}}, {"celsius": 350, "log10_per_second": {"r²SCAN+rVV10": null, "HSE06-D3(BJ)": null, "rev-vdW-DF2": 3.2, "RPBE": -3.9, "ωB97M-V": null}}]}, {"of": "From the adsorbed complex over the saddle. The molecule can desorb instead, so this doesn't rank gases by how readily they react. The products lie above this saddle, so the whole step can be far slower.", "rates": [{"celsius": 150, "log10_per_second": {"r²SCAN+rVV10": 10.3, "HSE06-D3(BJ)": 10.9, "rev-vdW-DF2": 11.2, "RPBE": null, "ωB97M-V": 10.9}, "spread_in_decades": 0.9}, {"celsius": 250, "log10_per_second": {"r²SCAN+rVV10": 10.7, "HSE06-D3(BJ)": 11.2, "rev-vdW-DF2": 11.4, "RPBE": null, "ωB97M-V": 11.2}, "spread_in_decades": 0.7}, {"celsius": 350, "log10_per_second": {"r²SCAN+rVV10": 10.9, "HSE06-D3(BJ)": 11.3, "rev-vdW-DF2": 11.5, "RPBE": null, "ωB97M-V": 11.3}, "spread_in_decades": 0.6}]}, {"of": "Backwards from the path's end over the saddle. The molecule can desorb instead, so this doesn't rank gases by how readily they react.", "rates": [{"celsius": 150, "log10_per_second": {"r²SCAN+rVV10": 11.5, "HSE06-D3(BJ)": 11.5, "rev-vdW-DF2": null, "RPBE": null, "ωB97M-V": 11.3}}, {"celsius": 250, "log10_per_second": {"r²SCAN+rVV10": 11.7, "HSE06-D3(BJ)": 11.6, "rev-vdW-DF2": null, "RPBE": null, "ωB97M-V": 11.5}}, {"celsius": 350, "log10_per_second": {"r²SCAN+rVV10": 11.8, "HSE06-D3(BJ)": 11.7, "rev-vdW-DF2": null, "RPBE": null, "ωB97M-V": 11.6}}]}]}, "notes": ["The potential also found a route to the products apart with no saddle, whose top it puts at +0.0 eV, so the gas may be able to leave without crossing this one.", "The bond Ti106–F58 is already made at the path's start, so the reagent is chemically bound there, and any barrier to that bond's forming is unknown."], "states": {"about": "All of these are r²SCAN+rVV10's, unless a key names another method. An atom's number is its place in the cell, and a bonded neighbour is any atom within about 1.3 times the sum of the covalent radii, which at a saddle can be a mere contact. Energies count from the surface before the step, with any arriving gas far away. An imaginary wavenumber is from DFT's curvature along a direction that the optimiser's model gave, so its size is a lower limit. A slab's gap and edges are those of the whole thin slab at its k-points, surface states and underside included, so they aren't the material's own. Where a molecule has no bound empty level, its LUMO is a state of its box. The dipole is the whole cell's, and is positive where its positive end is on top.", "in_order": [{"state": "the surface before the step", "is": "a minimum", "lengths_Å": {"F58–Hf101": 1.88}, "bonded_neighbours_Å": {"F58": "Hf101 1.88", "Hf101": "F58 1.88, F29 1.88, F81 2.06, F43 2.08, F40 2.08, F64 2.14"}, "bader_charges_e": {"F58": -0.68, "Hf101": 2.89}, "gap_eV": {"r²SCAN+rVV10": 6.51, "HSE06-D3(BJ)": 8.09}, "band_edges_from_the_vacuum_eV": {"r²SCAN+rVV10": {"highest_filled": -10.42, "lowest_empty": -3.9}, "HSE06-D3(BJ)": {"highest_filled": -11.54, "lowest_empty": -3.45}}, "dipole_e_Å": 0.31}, {"state": "the arriving gas", "is": "a molecule of TiCl₄", "lengths_Å": {"Ti106–Cl108": 2.17}, "bonded_neighbours_Å": {"Ti106": "Cl107 2.17, Cl110 2.17, Cl109 2.17, Cl108 2.17", "Cl108": "Ti106 2.17"}, "bader_charges_e": {"Ti106": 2.03, "Cl108": -0.51}, "homo_lumo_gap_eV": {"r²SCAN+rVV10": 4.07, "HSE06-D3(BJ)": 5.11}}, {"state": "the adsorbed complex", "is": "a minimum off the path, the lowest that was found with the gas whole, which may lie at another site", "energy_eV": -0.92, "lengths_Å": {"Ti106–Cl108": 2.17, "Ti106–F58": 2.0, "Cl109–Hf101": 2.52}, "bonded_neighbours_Å": {"F58": "Ti106 2.00, Hf101 2.06", "Hf101": "F29 1.88, F43 2.05, F58 2.06, F64 2.11, F81 2.12, F40 2.14, Cl109 2.52", "Ti106": "F58 2.00, Cl107 2.16, Cl110 2.17, Cl108 2.17, Cl109 2.54", "Cl108": "Ti106 2.17", "Cl109": "Hf101 2.52, Ti106 2.54"}, "bader_charges_e": {"F58": -0.73, "Hf101": 2.87, "Ti106": 2.1, "Cl108": -0.45, "Cl109": -0.63, "sum over the atoms from the gas": 0.11}, "gap_eV": {"r²SCAN+rVV10": 3.4, "HSE06-D3(BJ)": 4.44}, "dipole_e_Å": 0.48, "other_bonds_since_the_reactants": "Hf101–Cl109 formed"}, {"state": "the path's start", "is": "a minimum", "energy_eV": -0.78, "lengths_Å": {"Cl108–Hf101": 2.48, "Ti106–F58": 1.96, "Ti106–Cl108": 2.59, "F58–Hf101": 2.11}}, {"state": "the saddle", "is": "a saddle", "energy_eV": -0.76, "lengths_Å": {"Cl108–Hf101": 2.45, "Ti106–F58": 1.94, "Ti106–Cl108": 2.72, "F58–Hf101": 2.13}, "angles_deg": {"Ti106–Cl108–Hf101": 87, "F58–Hf101–Cl108": 73, "Cl108–Ti106–F58": 69, "Hf101–F58–Ti106": 124}, "imaginary_wavenumber_per_cm": 24, "bonded_neighbours_Å": {"F58": "Ti106 1.94, Hf101 2.13", "Hf101": "F29 1.88, F43 2.08, F81 2.10, F64 2.13, F58 2.13, F40 2.14, Cl108 2.45", "Ti106": "F58 1.94, Cl110 2.17, Cl109 2.17, Cl107 2.19, Cl108 2.72", "Cl108": "Hf101 2.45, Ti106 2.72"}, "bader_charges_e": {"F58": -0.73, "Hf101": 2.85, "Ti106": 2.12, "Cl108": -0.62}, "gap_eV": {"r²SCAN+rVV10": 3.33, "HSE06-D3(BJ)": 4.39}, "dipole_e_Å": 0.44}, {"state": "the path's end", "is": "a minimum", "energy_eV": -0.82, "lengths_Å": {"Cl108–Hf101": 2.37, "Ti106–F58": 1.91, "Ti106–Cl108": 3.57, "F58–Hf101": 2.18}, "bonded_neighbours_Å": {"F58": "Ti106 1.91, Hf101 2.18", "Hf101": "F29 1.88, F43 2.11, F64 2.13, F81 2.15, F40 2.16, F58 2.18, Cl108 2.37", "Ti106": "F58 1.91, F46 2.18, Cl110 2.17, Cl109 2.17, Cl107 2.18", "Cl108": "Hf101 2.37"}, "bader_charges_e": {"F58": -0.73, "Hf101": 2.83, "Ti106": 2.15, "Cl108": -0.62}, "gap_eV": {"r²SCAN+rVV10": 3.13, "HSE06-D3(BJ)": 4.24}, "dipole_e_Å": 0.44, "other_bonds_since_the_reactants": "F46–Ti106 formed"}, {"state": "the surface after the step", "is": "a minimum", "lengths_Å": {"Cl108–Hf101": 2.32}, "bonded_neighbours_Å": {"Hf101": "F29 1.88, F81 2.06, F43 2.07, F40 2.08, F64 2.13, Cl108 2.32", "Cl108": "Hf101 2.32"}, "bader_charges_e": {"Hf101": 2.8, "Cl108": -0.6}, "gap_eV": {"r²SCAN+rVV10": 5.25, "HSE06-D3(BJ)": 6.39}, "band_edges_from_the_vacuum_eV": {"r²SCAN+rVV10": {"highest_filled": -9.14, "lowest_empty": -3.89}, "HSE06-D3(BJ)": {"highest_filled": -9.82, "lowest_empty": -3.43}}, "dipole_e_Å": 0.32}, {"state": "the leaving gas", "is": "a molecule of TiCl₃F", "lengths_Å": {"Ti106–F58": 1.74}, "bonded_neighbours_Å": {"F58": "Ti106 1.74", "Ti106": "F58 1.74, Cl107 2.18, Cl109 2.18, Cl110 2.18"}, "bader_charges_e": {"F58": -0.59, "Ti106": 2.13}, "homo_lumo_gap_eV": {"r²SCAN+rVV10": 4.17, "HSE06-D3(BJ)": 5.21}}]}, "structures": {"about": "Positions in Å of the reacting groups and the atoms that hold them, with the vacuum along +z. The minima and saddles are r²SCAN+rVV10's. The slab is periodic in its plane, so two bonded atoms may be printed a cell apart.", "the path's start": "F29 11.55 6.35 16.30; F40 10.21 8.60 15.64; F43 10.90 7.29 13.72; F46 7.12 2.46 16.55; F58 9.33 4.72 16.32; F64 8.46 6.88 13.88; F81 10.49 4.89 14.14; Hf101 9.92 6.51 15.37; Ti106 8.73 4.78 18.19; Cl107 9.50 2.77 18.50; Cl108 8.23 7.08 17.08; Cl109 6.67 4.66 18.84; Cl110 9.89 5.85 19.68", "the saddle": "F29 11.54 6.34 16.30; F40 10.17 8.56 15.67; F43 10.90 7.29 13.74; F46 7.25 2.84 16.35; F58 9.44 4.57 16.24; F64 8.47 6.89 13.86; F81 10.50 4.90 14.10; Hf101 9.91 6.46 15.37; Ti106 8.68 4.36 18.01; Cl107 9.41 2.32 18.31; Cl108 8.12 6.83 17.01; Cl109 6.71 4.41 18.93; Cl110 10.02 5.38 19.37", "the path's end": "F29 11.47 6.23 16.34; F40 10.25 8.59 15.68; F43 10.91 7.28 13.77; F46 7.29 2.77 16.35; F58 9.16 4.53 16.09; F64 8.48 6.88 13.84; F81 10.50 4.89 14.10; Hf101 9.85 6.48 15.41; Ti106 8.79 3.59 17.71; Cl107 9.54 1.54 17.78; Cl108 8.19 7.04 17.00; Cl109 7.10 3.88 19.04; Cl110 10.36 4.58 18.84", "the deeper bound state": "F29 11.11 6.26 16.60; F36 6.48 9.34 16.33; F40 10.20 8.62 15.64; F43 11.00 7.22 13.84; F58 8.25 7.46 16.51; F64 8.52 7.12 13.74; F81 10.60 4.89 14.16; Hf101 9.74 6.45 15.32; Ti106 8.11 8.96 17.67; Cl107 8.71 11.03 17.18; Cl108 8.35 4.62 15.90; Cl109 9.85 8.38 18.84; Cl110 6.59 8.90 19.22"}, "run_times": ["search for a molecule's low forms with the learned potential OrbMol-v2, 2 runs (5 atoms): 14 to 16 s each on 8 vCPUs (AMD EPYC).", "search for the step's paths with the learned potential PET-MAD and D3(BJ) (110 atoms): 4,772 s on 16 vCPUs (AMD EPYC).", "r²SCAN+rVV10 relaxation, with the learned potential PET-MAD choosing the steps, 13 runs (105 to 110 atoms): 44 to 297 s each on 16 vCPUs (AMD EPYC, Intel Xeon).", "r²SCAN+rVV10 single point, with a search for lower electronic states, 16 runs (105 to 110 atoms): 84 to 269 s each on 16 vCPUs (AMD EPYC, AMD EPYC 9755, Intel Xeon).", "r²SCAN+rVV10 relaxation of a molecule in the DFT code, with the learned potential PET-MAD choosing the steps, 3 runs (5 atoms): 20 to 27 s each on 8 vCPUs (AMD EPYC).", "r²SCAN+rVV10 single point of a molecule in the DFT code, with a search for lower electronic states, 5 runs (5 atoms): 30 to 44 s each on 8 vCPUs (AMD EPYC).", "r²SCAN+rVV10 search for saddles and their ends in the DFT code, with the learned potential PET-MAD choosing the steps (110 atoms): 913 s on 16 vCPUs (Intel Xeon).", "rev-vdW-DF2 single point of a molecule in the DFT code, with a search for lower electronic states, 4 runs (5 atoms): 15 to 27 s each on 8 vCPUs (AMD EPYC).", "RPBE single point of a molecule in the DFT code, with a search for lower electronic states, 4 runs (5 atoms): 8 to 14 s each on 8 vCPUs (AMD EPYC).", "HSE06-D3(BJ) single point of a molecule in the DFT code, with a search for lower electronic states, 2 runs (5 atoms): 21 to 23 s each on 8 vCPUs (AMD EPYC).", "ωB97M-V single point of a molecule in the DFT code, with a search for lower electronic states, 2 runs (5 atoms): 53 to 58 s each on 8 vCPUs (AMD EPYC).", "rev-vdW-DF2 single point, with a search for lower electronic states, 4 runs (105 to 110 atoms): 50 to 75 s each on 16 vCPUs (AMD EPYC, Intel Xeon).", "RPBE single point, with a search for lower electronic states, 4 runs (105 to 110 atoms): 32 to 46 s each on 16 vCPUs (AMD EPYC).", "HSE06-D3(BJ) single point, with a search for lower electronic states, 3 runs (105 atoms): 19 to 21 s each on one H200.", "ωB97M-V single point, with a search for lower electronic states, 3 runs (105 atoms): 39 to 47 s each on one H200.", "rev-vdW-DF2 single points on 4 structures in the DFT code, with a search for lower electronic states (110 atoms): 391 s on 16 vCPUs (AMD EPYC 9755).", "RPBE single points on 4 structures in the DFT code, with a search for lower electronic states (110 atoms): 213 s on 16 vCPUs (Intel Xeon 6975P-C).", "HSE06-D3(BJ) single points on 4 structures in the DFT code, with a search for lower electronic states (110 atoms): 74 s on one H100.", "ωB97M-V single points on 4 structures in the DFT code, with a search for lower electronic states (110 atoms): 186 s on one H100.", "r²SCAN+rVV10 force constants by finite differences in the DFT code, 5 runs (105 to 110 atoms): 620 to 1,545 s each on 16 vCPUs (AMD EPYC, AMD EPYC 9755, Intel Xeon 6975P-C).", "r²SCAN+rVV10 force constants by finite differences in the DFT code, 2 runs (5 atoms): 84 to 97 s each on 8 vCPUs (AMD EPYC).", "search for bound states with the learned potential PET-MAD and D3(BJ) (110 atoms): 278 s on 16 vCPUs (Intel Xeon).", "HSE06-D3(BJ) single point, with a search for lower electronic states (110 atoms): 511 s on 16 vCPUs (AMD EPYC).", "ωB97M-V single point, with a search for lower electronic states (110 atoms): 2,605 s on 16 vCPUs (Intel Xeon).", "search for low forms with the learned potential PET-MAD and D3(BJ) (105 atoms): 1,196 s on 16 vCPUs (AMD EPYC).", "r²SCAN+rVV10 relaxation of a molecule in the DFT code, with the learned potential OrbMol-v2 choosing the steps, 2 runs (5 atoms): 15 to 17 s each on 16 vCPUs (AMD EPYC).", "HSE06-D3(BJ) single point of a molecule in the DFT code, with a search for lower electronic states (5 atoms): 10 s on one H100.", "ωB97M-V single point of a molecule in the DFT code, with a search for lower electronic states, 2 runs (5 atoms): 13 to 16 s each on one H200.", "HSE06-D3(BJ) single point of a molecule in the DFT code, with a search for lower electronic states (5 atoms): 14 s on one H200."]}